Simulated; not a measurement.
{"formula": "TmIn3", "space_group": "Pm-3m", "property": "relaxed structure and ground state", "method": {"name": "rev-vdW-DF2", "program": "VASP 6.6.1", "in_general": "The crystal is relaxed with density functional theory in VASP, a plane-wave PAW code, using rev-vdW-DF2, a nonlocal van der Waals functional, with spin. DFT starts from a learned potential's guess (PET-MAD or PET-OMat) where that lies near the starting structure, and from the starting structure too where the guess goes far. A few collinear magnetic orders are tried wherever a moment survives, and the relaxation keeps the starting symmetry unless such an order lowers it. All this is at 0 K, for perfectly ordered crystals, without zero-point energy, spin–orbit coupling or a Hubbard U. VASP gives the energies, forces and stresses, and our own optimiser moves the atoms and the cell, with the stress corrected for the finite cutoff.", "caveats": ["Holding 4f in the core can leave false steps in formation energy against La and Lu, which keep it in the valence. We haven't measured them in rev-vdW-DF2. A frozen 4f shell overstates the lanthanides' contraction. In our r²SCAN tests against measured cells, insulators' volumes were typically 2% too large with Pr or Nd and 1 to 2% too small with Dy to Tm, against 0.5% too large with Y, La or Lu.", "Our PAW files hold the 4f electrons of Tm in the core, as those of a trivalent ion, so its 4f moments and levels are left out unless a method treats that shell by name."]}, "notes": ["Tm is calculated as trivalent, with its 4f electrons held in the core, so their moment and levels are left out.", "Holding 4f in the core can leave false steps in formation energy against La and Lu, which keep it in the valence. We haven't measured them in rev-vdW-DF2. A frozen 4f shell overstates the lanthanides' contraction. In our r²SCAN tests against measured cells, insulators' volumes were typically 2% too large with Pr or Nd and 1 to 2% too small with Dy to Tm, against 0.5% too large with Y, La or Lu."], "values": {"volume_Å3_per_atom": 24.02, "density_g_per_cm3": 8.87, "formation_energy_eV_per_atom": -0.389, "band_gap_eV": 0.0, "magnetic_order_without_4f_moments": "none"}, "structure": {"cell": {"a": 4.58}, "sites": [["Tm", "1a", 0, 0, 0], ["In", "3c", 0, 0.5, 0.5]], "relaxed_in": "rev-vdW-DF2", "starting_structure": "a measured one from the Crystallography Open Database", "before_relaxation": {"space_group": "Pm-3m", "cell": {"a": 4.549}, "sites": [["Tm", "1a", 0, 0, 0], ["In", "3c", 0, 0.5, 0.5]]}}, "measured": ["Measured at an unlisted temperature: a = 4.549 Å (Yatsenko et al., Journal of the Less-Common Metals 90, 95, 1983; COD 1539395). The relaxed volume is 2.1% larger."], "notes_on_the_results": {"notes": ["Relaxed TmIn₃: space group Pm-3m, 4 atoms in the primitive cell, 24.02 Å³ per atom, 8.87 g/cm³", "Neighbours: Tm has 12 In at 3.24 Å [cuboctahedron]. In has 4 Tm at 3.24 Å and 8 In at 3.24 Å [cuboctahedron].", "Formation energy: −0.389 eV per atom, from hcp Tm (space group P6_3/mmc) and tetragonal In (space group I4/mmm).", "Magnetism: no moments survive from a start with parallel spins. Tm's 4f moment is left out, since its 4f electrons are held in the core.", "Band gap (rev-vdW-DF2): none, so it is a metal. The density of states at the Fermi level, averaged over about 0.1 eV, is 0.48 per eV per atom."]}, "run_times": {"this_calculation": ["VASP, rev-vdW-DF2 single point (4 atoms, 54 k-points, spin-polarised, light settings): 20 s on 16 vCPUs (Intel Xeon).", "The learned potential PET-OMat, finite-difference Hessian to precondition DFT's relaxation, 2 runs (4 atoms): 9 to 10 s each on 4 vCPUs (AMD EPYC).", "VASP, rev-vdW-DF2 relaxation, 2 runs (4 atoms, 3 steps): 54 s (256 k-points) and 81 s (1,372 k-points) on 16 vCPUs.", "VASP, rev-vdW-DF2 single point with band energies (4 atoms, 500 k-points, bands at 55 k-points): 49 s on 16 vCPUs (AMD EPYC).", "Together these used 56 vCPU-minutes."]}}